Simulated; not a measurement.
{"formula": "Cs3In2PuBr9", "space_group": "C2/m", "property": "band gap", "method": {"name": "HSE06, without phonons or spin–orbit coupling", "program": "dft", "known_error": "In our tests HSE06 left no gap in two magnets that are measured to have one of about 1 eV or more."}, "notes": ["The calculation keeps the crystal's symmetry, so it could miss a gap that needs orbitals or charges to order, or atoms to pair.", "The remaining notes are on the crystal's structure and ground state.", "A partly filled 5f shell has several states in r²SCAN, and a calculation can end in one that is up to 0.1 eV per atom above the lowest, with another gap and another ranking of the magnetic orders. In our tests, r²SCAN's volumes for metals with moments on plutonium ran from 6% too small to 10% too large. An order of the 5f electrons can distort a crystal far more here than it really does: in our tests it strained a cubic one by 3.5%.", "The ground state's moments on plutonium are the spins alone, without the orbital moments that spin–orbit coupling brings. The real moments on plutonium, and their order, may be quite different, and in many such metals they vanish.", "DFT can miss strong correlation in the 5f bands of plutonium, so the real states at the Fermi level may be quite different.", "Without a U, r²SCAN+rVV10 can turn an insulating oxide or halide with moments into a metal.", "r²SCAN+rVV10 can give a metal moments that are too large, or that the real one lacks, and can choose the wrong order."], "caution": "The crystal's structure or ground state is in some doubt; see the notes after the results.", "structure": {"cell": {"a": 13.682, "b": 8.082, "c": 10.407, "beta": 90.7}, "sites": [["Cs", "2a", 0, 0, 0], ["Cs", "4i", 0.3231, 0, 0.293], ["In", "4i", 0.3331, 0, 0.8374], ["Pu", "2c", 0, 0, 0.5], ["Br", "2b", 0, 0.5, 0], ["Br", "4e", 0.25, 0.25, 0], ["Br", "4i", 0.1959, 0, 0.5984], ["Br", "8j", 0.0507, 0.2397, 0.3095]], "relaxed_in": "r²SCAN+rVV10", "starting_structure": "a calculated one from the Alexandria database"}, "values": {"band_gap_eV": 0.0}, "ground_state": {"method": "r²SCAN+rVV10", "program": "dft", "energy_above_hull_meV_per_atom": 56, "band_gap_eV": 0.0, "band_gap_with_spin_orbit_eV": 0.0, "magnetic_order": "antiferromagnetic", "kind_of_order_is_decided_in_this_method": false}, "notes_on_the_results": {"notes": ["The remaining notes are on the crystal's structure and ground state.", "The crystal's relaxation began in space group P-3m1 with 15 atoms in the primitive cell, and didn't keep that symmetry.", "The magnetic order is undecided, since the lowest states are too close to rank with confidence."]}, "run_times": {"this_property": ["HSE06 single point with band energies, 2 runs (30 atoms, 4 k-points, bands at 9 k-points, spin-polarised): 34 to 40 min each on 32 vCPUs (Intel Xeon).", "PBEsol+U single point, 3 runs (30 atoms, 4 k-points, spin-polarised): 48 s to 17 min each on 4 vCPUs (Intel Xeon), summing to 20 min.", "PBEsol+U search for the lowest filling of the orbitals (30 atoms, 4 k-points, spin-polarised, light settings): 15 min on 4 vCPUs (Intel Xeon).", "Together these used 42 vCPU-hours."]}}